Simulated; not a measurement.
{"material": "amorphous As₉Se₉₁", "nominal_atomic_percent": {"As": 9.0, "Se": 91.0}, "how_its_cells_were_made": "A learned potential (a NEP) cooled 6 melts of about 100 atoms (starting temperature 1200 K) at 0.7 K/ps, under 0.3 GPa, and another, PET-MAD, annealed them. VASP, in r²SCAN+rVV10 without spin, then relaxed each glass's atoms and volume at 0 K. The melts were cooled under a load, which was chosen to bring six trial glasses near their measured densities. So fast a quench leaves more disorder than a real glass has, and the composition may really crystallise or unmix.", "cells": 6, "density": {"method": "The volume that VASP's r²SCAN+rVV10 gave after the learned potential's quench.", "known_error": "It was about 4% under the measured density in 32 chalcogenide glasses and films.", "g_per_cm3": 4.25}, "thermal_conductivity": {"method": "Calculated by the harmonic theory of Allen and Feldman, in r²SCAN+rVV10 without spin, by our plane-wave PAW DFT code. That relaxed each cell's atoms again at its volume, to 0.003 eV/Å, and found its force constants by perturbation theory, at 300 eV and Γ. They were interpolated to 4×4×4 wavevectors, with the long-ranged forces of the Born charges. Those forces are left out in cell 5, where the filled and empty levels at that k-point, which may be a defect's, lie within 0.5 eV, and the levels there are smeared by 0.05 eV. A mode's diffusivity sums its couplings to the others by the heat flux, and we gave that sum's delta function a Gaussian's standard deviation of 0.34 to 0.35 meV, which is four spacings of the lower half of the modes. The modes have Bose–Einstein statistics, and the structure is frozen at every temperature. Anharmonicity, the long free paths of sound waves, any electrons' heat and a film's interfaces are left out.", "known_error": "It usually reads low, and it failed its check on changes. For about 35 chalcogenide glasses and films at room temperature, it gave a median of about 0.75 of the measured value, and 0.6 to 1.15 for eight in ten. Most bulk selenides read about 0.7, as did Ge₂Sb₂Te₅, the best-measured film, while one laboratory's films and two Te-rich glasses mostly read high. It followed the changes among bulk Ge–Ga–Se glasses, but among like tellurides it did worse than assuming none. Other temperatures are unchecked, and many such glasses soften or crystallise below 600 K.", "numerical_tests": "In tests on about ten chalcogenide cells, another k-point moved the value at 300 K by up to 4%, and the recommended 500 eV by about 1% at most. Leaving out the Born charges' forces lowered it by 2 to 6%. VASP's force constants, with our own sum, gave 7% more in one cell. Twice the atoms moved GeSe₂'s by −1 ± 3%.", "at_300_k_w_per_m_k": 0.13, "its_standard_error_over_the_cells": 0.001, "by_cell_at_300_k_w_per_m_k": {"1": 0.132, "2": 0.128, "3": 0.133, "4": 0.131, "5": 0.126, "6": 0.131}, "thermal_diffusivity_at_300_k_mm2_per_s": 0.101, "by_temperature_w_per_m_k": {"100 K": 0.12, "150 K": 0.126, "200 K": 0.128, "250 K": 0.129, "300 K": 0.13, "400 K": 0.131, "500 K": 0.131, "600 K": 0.131}}, "minimum_thermal_conductivity": {"method": "Cahill and Pohl's formula, for comparison, with the speeds of sound from Voigt's averages of VASP's r²SCAN+rVV10 elastic constants. For those a learned potential proposed how the ions follow a strain.", "known_error": "It reads high. For about 35 chalcogenides, the value at 300 K was a median 1.3 times the measured one, and 1.1 to 2.1 for eight in ten. Such cells' Young's moduli average about 14% under the measured ones, so the speeds are probably a little low.", "longitudinal_and_transverse_speeds_km_per_s": [2.0, 1.05], "at_300_k_w_per_m_k": 0.23, "at_high_temperature_w_per_m_k": 0.23}, "thermodynamics": {"method": "Our harmonic sums over the same r²SCAN+rVV10 modes of our DFT code, at constant volume.", "known_error": "They weren't checked against measurements. They leave out anharmonicity, expansion, the glass transition and the configurational entropy.", "heat_capacity_j_per_g_k": {"100 K": 0.23, "150 K": 0.268, "200 K": 0.287, "250 K": 0.297, "300 K": 0.303, "400 K": 0.309, "500 K": 0.312, "600 K": 0.314}, "vibrational_entropy_at_300_k_j_per_k_and_mole_of_atoms": 44.5, "zero_point_energy_mev_per_atom": 24.5}, "vibrations": {"method": "Our sums over the same harmonic r²SCAN+rVV10 modes and Allen–Feldman diffusivities of our DFT code, with the cells pooled. A participation ratio is 1 where all atoms share a mode's energy equally.", "known_error": "They weren't checked against measurements. In four cells of various glasses, VASP's wavenumbers agreed within about 5 cm⁻¹ (root mean square). So small a cell describes the lowest band poorly, and overstates a localised mode's participation ratio.", "columns": ["per cent of the modes", "their mean diffusivity in mm²/s", "per cent of the conductivity at 300 K", "their mean participation ratio at Γ", "per cent of the infrared intensity at Γ, by the Born charges of cells 1, 2, 3, 4 and 6"], "by_wavenumber_per_cm": {"0 to 20": [4.3, 0.352, 15.7, 0.44, 0.3], "20 to 40": [12.0, 0.23, 28.5, 0.51, 1.6], "40 to 60": [12.7, 0.164, 21.5, 0.48, 3.0], "60 to 80": [10.3, 0.12, 12.6, 0.44, 4.1], "80 to 100": [8.7, 0.085, 7.6, 0.37, 4.3], "100 to 120": [8.4, 0.066, 5.6, 0.33, 5.5], "120 to 140": [7.1, 0.037, 2.7, 0.22, 6.2], "140 to 160": [2.0, 0.01, 0.2, 0.09, 2.6], "160 to 180": [0.2, 0.003, 0.0, 0.04, 1.3], "180 to 200": [0.8, 0.005, 0.0, 0.04, 3.3], "200 to 220": [5.2, 0.018, 0.9, 0.12, 18.0], "220 to 240": [7.6, 0.022, 1.6, 0.16, 20.2], "240 to 260": [10.2, 0.022, 2.0, 0.18, 15.7], "260 to 280": [9.2, 0.013, 1.1, 0.12, 10.3], "280 to 300": [1.1, 0.002, 0.0, 0.04, 1.8], "300 to 320": [0.2, 0.0, 0.0, 0.02, 0.4], "320 to 340": [0.1, 0.004, 0.0, 0.02, 1.3]}}, "dielectric_response": {"method": "Perturbation theory in r²SCAN+rVV10 by our DFT code, on one shifted k-point, with the ions' part from the harmonic modes at Γ. One soft mode can dominate that part in a cell, so these are medians over cells 1, 2, 3, 4 and 6.", "known_error": "These weren't checked against measurements, and defect levels in a quenched cell's gap can inflate them. In 99 chalcogenide cells the electronic constant was a median 6% above that of a method in VASP, and the static one 9%. In cell 3, the program warned that the k-points may be too few for this response.", "electronic_dielectric_constant": 7.5, "static_dielectric_constant": 8.95, "mean_born_charges_e": {"As": 1.58, "Se": -0.14}}, "run_times": ["r²SCAN+rVV10 relaxation, perturbation theory with a field and Allen–Feldman sums in our DFT code, 5 runs (97 to 104 atoms): 1,059 to 3,079 s each on 16 vCPUs (AMD EPYC).", "r²SCAN+rVV10 relaxation, perturbation theory and Allen–Feldman sums in our DFT code (103 atoms): 1,140 s on 16 vCPUs (AMD EPYC)."]}